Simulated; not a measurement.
{"formula": "Ca3AuGa2", "space_group": "Cmmm", "property": "Bader charges", "method": {"name": "r²SCAN, with Bader's analysis of the density", "program": "our DFT code", "known_error": "In our tests on over 100 crystals, our DFT code's and VASP's mean charges of an element differed by 0.01 e in the median, and by about 0.3 e at most, in perchlorates, where our DFT code's match a calculation with all the electrons."}, "notes": ["A Bader charge is not an oxidation state: in a salt it's usually smaller, and in an alloy it also counts how the atoms share the space.", "Our own script averages the atoms' charges, and gives any maximum of the density on a bond between two like atoms of a non-metal or metalloid to those atoms.", "Electrons between the atoms, as in an electride, count as an atom's unless the density has a maximum there.", "The values leave out spin–orbit coupling."], "structure": {"cell": {"a": 5.112, "b": 15.49, "c": 3.642}, "sites": [["Ca", "2a", 0, 0, 0], ["Ca", "4i", 0, 0.3391, 0], ["Au", "2c", 0.5, 0, 0.5], ["Ga", "4j", 0, 0.1756, 0.5]], "relaxed_in": "r²SCAN", "starting_structure": "a calculated one from the Alexandria database"}, "values": {"mean_charges_e": {"Ca": 1.33, "Au": -1.57, "Ga": -1.22}, "mean_basin_volumes_Å3": {"Ca": 14.4, "Au": 35.3, "Ga": 32.8}}, "ground_state": {"method": "r²SCAN", "program": "our DFT code", "energy_above_hull_meV_per_atom": 51, "magnetic_order": "none"}, "run_times": {"this_property": ["Our DFT code, r²SCAN single point with Bader charges (6 atoms, 640 k-points): 23 s on 4 vCPUs (AMD EPYC)."]}}